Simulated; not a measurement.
{"formula": "Rb2GaNpS5", "space_group": "Cmc2_1", "property": "orbital make-up of the electronic states", "method": {"name": "r²SCAN+rVV10, with Löwdin's projections of the states", "program": "our DFT code", "known_error": "In our tests on 61 crystals, our DFT code and VASP agreed within 0.05 eV on a centre and 1 point on a share nine times in ten, but another choice of orbitals often changes a share by 10 to 60% of itself, and typically moves a centre by 0.1 eV, or by 0.3 for an early metal's d and 0.7 for a metal's p."}, "notes": ["Our DFT code projects the states on free atoms' orbitals, made orthogonal by Löwdin's method, and our own script averages over energy, so counts and shares are approximate.", "A shell's centre is the mean energy of the middle 80% of its filled states, over all its element's atoms, and its marks are the means around their 10% and 90% points. Its count includes its share of the bonds, so a formally empty shell has one too.", "Energies are from the valence-band top, and states are counted down to −12 eV, or −17 for Rb 4p, Ga 4s, Ga 4p, Np 6d and S 3p. A shell may have gaps between its marks, so its centre is a mean and needn't be a level. Weight in a distant band can pull a mark far out, and the centre too.", "In reality the 5f states of Np are much changed by spin–orbit coupling and by correlation, which are left out, so their figures are only a rough guide.", "The shares of the highest filled and the lowest empty state are means over any states that are degenerate with them. Those within 0.3 eV can differ, since a flatter band nearby can outweigh that state.", "The rest of the states lies in shells that aren't named, such as most elements' outer s, or in no orbital, as between the atoms. Most metals' empty p shells aren't projected on, so their neighbours' counts and shares take in part of that weight.", "The d shell of Np is wide enough to take in part of the neighbours' states, so its weight in the filled states can be too high.", "These states are calculated without spin–orbit coupling, which would split Rb 4p.", "The remaining notes are on the crystal's structure and ground state.", "A partly filled 5f shell has several states in r²SCAN, and a calculation can end in one that is up to 0.1 eV per atom above the lowest, with another gap and another ranking of the magnetic orders.", "The ground state's moments on neptunium are the spins alone, without the orbital moments that spin–orbit coupling brings. The real moments on neptunium, and their order, may be quite different, or they may vanish.", "r²SCAN puts the filled 5f levels of neptunium too high and the empty ones too low, so the real gap may be much wider than r²SCAN's.", "The ground state's band edges weren't searched for again with spin–orbit coupling, so its gap with that may be too wide. The ground state's two gaps alone don't show whether spin–orbit coupling has inverted the bands.", "r²SCAN+rVV10 can choose the wrong magnetic order, or give one to a crystal that really has none."], "caution": "The crystal's structure or ground state is in some doubt; see the notes after the results.", "values": {"filled_shells": {"Rb 4p": {"electrons_per_atom": 6.0, "centre_eV": -10.18, "lower_mark_eV": -10.6, "upper_mark_eV": -9.9}, "Ga 4s": {"electrons_per_atom": 1.0, "centre_eV": -7.65, "lower_mark_eV": -13.4, "upper_mark_eV": -4.3}, "Ga 4p": {"electrons_per_atom": 1.7, "centre_eV": null, "lower_mark_eV": null, "upper_mark_eV": -1.9}, "Np 6d": {"electrons_per_atom": 2.5, "centre_eV": null, "lower_mark_eV": null, "upper_mark_eV": -1.9}, "Np 5f": {"electrons_per_atom": 3.9, "centre_eV": -1.52, "lower_mark_eV": -2.5, "upper_mark_eV": -0.7}, "S 3p": {"electrons_per_atom": 4.6, "centre_eV": -2.26, "lower_mark_eV": -4.2, "upper_mark_eV": -0.8}}, "shares_within_0.3_eV_of_the_valence_band_top_percent": {"S 3p": 93, "Ga 4p": 3, "Np 5f": 2, "the rest": 2}, "shares_within_0.3_eV_of_the_conduction_band_bottom_percent": {"Np 5f": 72, "S 3p": 23, "Np 6d": 2, "the rest": 2}, "shares_of_the_highest_filled_state_percent": {"S 3p": 92, "Np 5f": 3, "Ga 4p": 3, "Np 6d": 1, "the rest": 2}, "shares_of_the_lowest_empty_state_percent": {"Np 5f": 51, "S 3p": 43, "Np 6d": 1, "the rest": 4}}, "structure": {"cell": {"a": 3.982, "b": 18.385, "c": 13.964}, "sites": [["Rb", "4a", 0, 0.1163, 0], ["Rb", "4a", 0, 0.1334, 0.3618], ["Ga", "4a", 0, 0.4384, 0.2667], ["Np", "4a", 0, 0.1986, 0.6612], ["S", "4a", 0, 0.0527, 0.6667], ["S", "4a", 0, 0.3013, 0.0389], ["S", "4a", 0, 0.3124, 0.294], ["S", "4a", 0, 0.3295, 0.6776], ["S", "4a", 0, 0.4999, 0.3962]], "relaxed_in": "r²SCAN+rVV10", "starting_structure": "a calculated one from the Alexandria database"}, "ground_state": {"method": "r²SCAN+rVV10", "program": "our DFT code", "energy_above_hull_meV_per_atom": 154, "magnetic_order": "antiferromagnetic", "kind_of_order_is_decided_in_this_method": false}, "notes_on_the_results": {"notes": ["Part of Ga 4p lies far down, among the s bands, which pull its lower mark down to −12.8 eV, and can pull its centre too, which comes out at −5.98 eV, so neither is given as a value.", "Part of Np 6d lies far down, among the s bands, which pull its lower mark down to −12.5 eV, and can pull its centre too, which comes out at −4.74 eV, so neither is given as a value.", "The highest energy at which Rb 4p holds most of the states is −9.76 eV, and the next band begins 3.05 eV above that.", "The remaining notes are on the crystal's structure and ground state.", "The magnetic order is undecided, since the lowest states are too close to rank with confidence."]}, "run_times": {"this_property": ["Our DFT code, r²SCAN+rVV10 single point with density of states (36 atoms, 72 k-points, 168-point k-mesh for the density of states, spin-polarised): 35 min on 16 vCPUs (Intel Xeon)."]}}